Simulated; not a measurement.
{"material": "amorphous SiO₂/largely crystalline HfO₂ with an oxide layer of 50% Pa and 50% Ta, at 3.6×10¹⁴ cations/cm²", "family": "thinner and thicker dipole layers between amorphous silica and largely crystalline hafnia", "design": {"dopant": "Ta", "codopant": "Pa", "share": 50, "cations": 4}, "added_cations_1e14_per_cm2": {"Pa": 1.81, "Ta": 1.81}, "method": "Learned potentials made this structure. NEP89 quenched the two films, and PET-MAD relaxed them, and then, with every mass set to 25 u, melted the middle of the stack at 5000 K, held it at 3200 K for 4.5 ps, cooled it to 1400 K in 9 ps and then to 100 K, and relaxed it. r²SCAN at 500 eV (PAW, Γ point, dipole correction) then relaxed it for up to 12 steps, towards 0.12 eV/Å. Atoms tagged 0 stayed where the potentials put them, and those tagged 2 moved as one body. The undoped stacks' and crystalline oxides' values were calculated beforehand in the DFT code, with the same PAW files. A threshold shift is the vacuum step of a blank, which is the same stack with a layer of HfO₂, less this stack's. The blank's layer has as many cations as this one. What HSE06 adds to the blank is taken from a blank with eight. No cell was tested for whether bonds still join the silica to the hafnia.", "check_against_measurements": "At this dose the method failed its check. With La, Al and Y, mean shifts from the blank were 0.165 V off, where predicting no shift gives 0.166, though the three came out in the measured order. From the stack with no layer, which wasn't the check's zero, they were 0.05 V off. The measured values were interpolated or scaled from other doses, and the other elements and quantities are unchecked at this one. No measured shift was compared for Pa. Measured with Ta alone, in other stacks: about +0.1 V from a cap of unknown dose (Sato et al., VLSI Symposium 2008).", "limits": "There is no silicon channel, gate metal or fixed charge, and the layer was put at the interface by hand. The potentials have no explicit long-range electrostatics. PET-MAD's energies favour large dipoles more than r²SCAN's do, so it probably exaggerates differences between layers. The slab's free faces can set its gap. The melt's height is fixed by an assumed volume for each oxide, which the added thickness mostly repeats.", "note": "This is one small glass. Its step scatters from glass to glass by 0.6 to 1.2 V, depending on the layer, so only the mean of many is a prediction. A state's shares are as the DFT code divides it among the atoms, and another division would give other shares.", "zero_of_the_shifts": "The blank only adds HfO₂ to HfO₂, which should shift nothing, yet its vacuum step lies 0.21 ± 0.05 V from that of the stack with no layer, for an unknown cause. So the zero of these shifts is unsure by about that much, and those from the blank were mostly more negative than the measured ones.", "threshold_shift_of_all_cells_V": {"mean": -0.216, "standard_error": 0.064, "cells": 125, "mean_from_the_stack_with_no_layer": -0.003}, "r2SCAN": {"vacuum_step_hafnia_less_silica_eV": -1.723, "slab_gap_eV": 3.076, "highest_filled_state_shares": {"O": 0.95, "Si": 0.0, "Hf": 0.03, "Pa": 0.01, "Ta": 0.01}, "lowest_empty_state_shares": {"O": 0.1, "Si": 0.0, "Hf": 0.01, "Pa": 0.89, "Ta": 0.0}, "threshold_shift_V": 1.064, "largest_force_left_eV_per_angstrom": 0.06, "dopants": {"Pa": {"effective_coordination_number": 4.91, "oxygen_bond_angstrom": 2.143, "share_of_its_oxygens_on_Si": 0.44, "share_of_its_oxygens_on_Hf": 0.56}, "Ta": {"effective_coordination_number": 5.56, "oxygen_bond_angstrom": 1.96, "share_of_its_oxygens_on_Si": 0.09, "share_of_its_oxygens_on_Hf": 0.82}}, "Si_O_Si_bridges": 43, "oxygens_on_one_Si": 10, "O_O_bonds": 0}, "structure_from_the_learned_potentials": {"cell_angstrom": [10.5, 10.5, 28.0], "elements": "O O Si O O Si O O O O Si Si O Si O O Si Si Si O Si O O O Si Si O O O O Si Si O O O O Si O O O O O Si O Si Si O Si O O O O Si O O O O O O O O Si O Si Si Si O O Si O O O O O Hf O O O O O O Hf Hf Hf Hf O Hf Hf O O O O O O O Hf O Hf O O O O O O Hf O Hf Hf O O Hf O Hf O O O O O Hf Hf Hf O O Hf O O O Hf O O O Hf Hf O O Hf O O O O Hf Hf O O O O O Pa O Pa Ta Ta O O O O O O", "tags": "10011100110111100111001010010100011010000001010000110001011001111111010121122121211112211111222221211221122211222122111111112222111221221211222211111111111111", "positions_angstrom": [[1.453, 5.78, 11.594], [4.109, 6.675, 7.382], [1.584, 4.051, 7.906], [0.438, 8.006, 12.95], [7.174, 5.701, 11.146], [1.627, 4.272, 11.045], [2.352, 7.379, 5.629], [8.678, 5.124, 7.523], [4.215, 1.342, 10.315], [8.803, 3.686, 9.646], [1.629, 8.667, 6.35], [8.207, 6.318, 12.212], [7.902, 7.809, 12.812], [1.948, 9.042, 9.451], [9.573, 6.484, 11.366], [1.655, 8.47, 7.976], [7.398, 9.168, 8.439], [0.402, 8.2, 14.539], [8.105, 0.326, 10.872], [4.883, 2.261, 12.713], [3.836, 0.393, 6.207], [2.869, 3.189, 7.438], [2.884, 2.897, 14.422], [0.127, 3.354, 7.741], [4.398, 6.297, 12.812], [7.943, 5.652, 6.159], [7.91, 9.407, 5.339], [1.094, 8.162, 10.482], [6.96, 10.434, 7.518], [3.593, 9.202, 9.688], [5.672, 6.67, 7.802], [6.789, 10.482, 5.898], [5.194, 10.15, 5.657], [1.82, 0.214, 9.426], [3.056, 7.026, 13.331], [5.534, 3.272, 6.564], [0.55, 7.12, 11.611], [0.074, 8.82, 5.862], [6.182, 8.06, 8.498], [6.534, 6.389, 6.471], [7.602, 4.289, 5.286], [2.514, 9.981, 5.956], [3.943, 3.288, 6.208], [6.683, 1.094, 11.141], [9.007, 8.393, 6.064], [5.392, 2.064, 11.164], [3.984, 0.674, 7.813], [2.973, 6.073, 6.376], [8.116, 2.613, 7.189], [3.692, 1.853, 5.454], [0.374, 3.275, 11.246], [1.902, 4.344, 9.467], [9.042, 3.619, 8.037], [3.614, 4.779, 5.554], [7.008, 1.477, 5.253], [4.56, 4.807, 13.524], [8.846, 6.849, 5.512], [2.853, 3.638, 11.882], [8.663, 2.651, 12.306], [8.65, 8.45, 7.663], [5.913, 5.393, 8.77], [3.484, 0.328, 9.316], [9.216, 1.283, 10.171], [9.393, 2.763, 10.862], [3.791, 3.399, 13.182], [5.843, 5.163, 10.408], [8.152, 5.441, 13.605], [5.681, 3.555, 10.585], [7.038, 2.917, 6.023], [7.794, 9.56, 9.929], [1.665, 5.462, 7.128], [5.396, 7.4, 13.544], [0.419, 6.01, 22.74], [6.51, 4.203, 17.065], [0.865, 3.85, 18.759], [8.059, 7.751, 20.732], [5.339, 0.756, 20.927], [0.799, 8.218, 17.802], [8.104, 2.499, 22.686], [8.389, 2.714, 15.085], [0.414, 2.51, 22.745], [5.386, 0.52, 15.282], [2.648, 7.578, 18.523], [10.274, 6.506, 17.193], [5.049, 5.846, 17.343], [0.412, 9.512, 22.747], [6.811, 4.25, 22.313], [7.7, 7.834, 18.754], [6.471, 6.304, 15.747], [1.057, 3.382, 16.746], [5.608, 8.892, 15.811], [8.702, 7.933, 17.002], [8.059, 4.248, 20.728], [8.104, 9.496, 22.692], [5.338, 4.256, 20.923], [1.561, 7.761, 22.318], [0.089, 0.758, 20.929], [10.091, 9.79, 17.125], [2.809, 7.767, 20.731], [1.562, 2.198, 19.227], [4.232, 2.195, 19.05], [8.059, 0.747, 20.733], [5.338, 7.759, 20.925], [9.512, 3.067, 18.976], [2.802, 0.827, 18.565], [0.087, 7.76, 20.931], [4.223, 2.506, 21.212], [6.81, 7.751, 22.316], [6.5, 9.319, 18.856], [3.653, 7.265, 16.712], [1.559, 0.76, 22.321], [8.108, 5.995, 22.686], [9.474, 2.505, 21.215], [5.822, 0.733, 17.281], [5.662, 2.504, 22.74], [2.855, 9.512, 22.691], [6.835, 2.546, 18.748], [1.392, 5.784, 18.239], [7.932, 4.347, 18.59], [3.672, 8.286, 14.817], [7.618, 4.527, 15.294], [3.908, 10.184, 14.331], [1.773, 8.75, 15.152], [7.443, 0.552, 18.59], [2.81, 4.258, 20.727], [2.86, 6.011, 22.682], [2.857, 2.514, 22.689], [9.476, 6.004, 21.214], [4.037, 4.176, 17.214], [5.6, 2.525, 15.448], [6.674, 6.113, 18.638], [9.472, 9.507, 21.218], [6.808, 0.751, 22.318], [8.818, 10.364, 12.254], [5.666, 6.004, 22.737], [4.227, 6.007, 21.209], [9.274, 6.018, 19.082], [0.088, 4.255, 20.929], [4.074, 6.251, 19.084], [9.171, 9.573, 19.046], [1.564, 4.258, 22.316], [4.222, 9.508, 21.216], [5.661, 9.504, 22.744], [2.81, 0.765, 20.734], [0.522, 1.402, 14.545], [1.202, 0.543, 17.113], [9.754, 9.323, 15.026], [7.179, 8.121, 14.726], [4.661, 6.007, 11.211], [8.927, 1.15, 13.917], [5.25, 2.67, 17.389], [1.799, 2.039, 15.746], [7.054, 10.443, 14.325], [8.592, 0.556, 16.973], [0.019, 6.791, 15.253], [3.406, 9.435, 18.918], [3.49, 1.484, 16.674], [8.928, 4.93, 16.76]]}, "structure_after_r2SCAN": {"cell_angstrom": [10.5, 10.5, 28.0], "elements": "O O Si O O Si O O O O Si Si O Si O O Si Si Si O Si O O O Si Si O O O O Si Si O O O O Si O O O O O Si O Si Si O Si O O O O Si O O O O O O O O Si O Si Si Si O O Si O O O O O Hf O O O O O O Hf Hf Hf Hf O Hf Hf O O O O O O O Hf O Hf O O O O O O Hf O Hf Hf O O Hf O Hf O O O O O Hf Hf Hf O O Hf O O O Hf O O O Hf Hf O O Hf O O O O Hf Hf O O O O O Pa O Pa Ta Ta O O O O O O", "tags": "10011100110111100111001010010100011010000001010000110001011001111111010121122121211112211111222221211221122211222122111111112222111221221211222211111111111111", "positions_angstrom": [[1.38, 5.656, 11.67], [4.109, 6.675, 7.382], [1.584, 4.051, 7.906], [0.443, 8.016, 12.821], [7.168, 5.695, 11.1], [1.661, 4.21, 11.013], [2.352, 7.379, 5.629], [8.678, 5.124, 7.523], [4.264, 1.297, 10.302], [8.825, 3.673, 9.648], [1.629, 8.667, 6.35], [8.23, 6.334, 12.108], [7.895, 7.817, 12.716], [2.025, 8.99, 9.441], [9.573, 6.508, 11.235], [1.655, 8.47, 7.976], [7.398, 9.168, 8.439], [0.399, 8.202, 14.402], [8.144, 0.313, 10.828], [4.925, 2.231, 12.678], [3.836, 0.393, 6.207], [2.869, 3.189, 7.438], [2.861, 2.917, 14.306], [0.127, 3.354, 7.741], [4.409, 6.278, 12.733], [7.943, 5.652, 6.159], [7.91, 9.407, 5.339], [1.236, 8.02, 10.435], [6.96, 10.434, 7.518], [3.669, 9.158, 9.631], [5.672, 6.67, 7.802], [6.789, 10.482, 5.898], [5.194, 10.15, 5.657], [1.869, 0.154, 9.487], [3.054, 6.999, 13.221], [5.534, 3.272, 6.564], [0.575, 7.05, 11.544], [0.074, 8.82, 5.862], [6.182, 8.06, 8.498], [6.534, 6.389, 6.471], [7.602, 4.289, 5.286], [2.514, 9.981, 5.956], [3.943, 3.288, 6.208], [6.737, 1.097, 11.103], [9.007, 8.393, 6.064], [5.433, 2.043, 11.124], [3.984, 0.674, 7.813], [2.973, 6.073, 6.376], [8.116, 2.613, 7.189], [3.692, 1.853, 5.454], [0.473, 3.129, 11.142], [1.922, 4.397, 9.448], [9.042, 3.619, 8.037], [3.614, 4.779, 5.554], [7.008, 1.477, 5.253], [4.612, 4.797, 13.464], [8.846, 6.849, 5.512], [2.944, 3.616, 11.786], [8.757, 2.603, 12.255], [8.65, 8.45, 7.663], [5.913, 5.393, 8.77], [3.52, 0.287, 9.312], [9.245, 1.245, 10.086], [9.458, 2.707, 10.799], [3.838, 3.389, 13.113], [5.846, 5.139, 10.376], [8.208, 5.456, 13.494], [5.717, 3.532, 10.558], [7.038, 2.917, 6.023], [7.802, 9.533, 9.93], [1.665, 5.462, 7.128], [5.404, 7.39, 13.443], [0.365, 5.991, 22.544], [6.469, 4.203, 16.891], [0.846, 3.829, 18.594], [8.005, 7.732, 20.535], [5.285, 0.737, 20.73], [0.75, 8.202, 17.641], [8.05, 2.48, 22.489], [8.282, 2.702, 14.954], [0.36, 2.491, 22.549], [5.338, 0.549, 15.074], [2.61, 7.568, 18.333], [10.234, 6.482, 17.022], [5.006, 5.834, 17.172], [0.358, 9.494, 22.55], [6.757, 4.232, 22.117], [7.657, 7.815, 18.564], [6.464, 6.32, 15.601], [1.023, 3.382, 16.584], [5.545, 8.918, 15.617], [8.652, 7.912, 16.792], [8.005, 4.23, 20.531], [8.05, 9.477, 22.495], [5.284, 4.237, 20.727], [1.507, 7.742, 22.121], [0.035, 0.739, 20.733], [10.08, 9.769, 16.952], [2.755, 7.748, 20.534], [1.532, 2.181, 19.071], [4.203, 2.163, 18.859], [8.005, 0.729, 20.537], [5.284, 7.74, 20.729], [9.48, 3.056, 18.788], [2.763, 0.808, 18.387], [0.033, 7.742, 20.734], [4.169, 2.487, 21.016], [6.756, 7.732, 22.12], [6.468, 9.308, 18.641], [3.631, 7.264, 16.538], [1.505, 0.742, 22.124], [8.054, 5.976, 22.49], [9.42, 2.486, 21.018], [5.825, 0.737, 17.062], [5.608, 2.485, 22.544], [2.801, 9.493, 22.494], [6.808, 2.53, 18.556], [1.344, 5.778, 18.077], [7.9, 4.337, 18.403], [3.649, 8.305, 14.662], [7.569, 4.526, 15.13], [3.863, 10.194, 14.129], [1.754, 8.772, 15.027], [7.419, 0.539, 18.381], [2.756, 4.24, 20.531], [2.806, 5.992, 22.485], [2.803, 2.495, 22.492], [9.422, 5.986, 21.018], [3.995, 4.162, 17.059], [5.535, 2.551, 15.274], [6.627, 6.1, 18.467], [9.418, 9.489, 21.021], [6.754, 0.732, 22.121], [8.856, 10.371, 12.213], [5.612, 5.985, 22.541], [4.173, 5.988, 21.012], [9.218, 6.027, 18.893], [0.034, 4.236, 20.733], [4.024, 6.235, 18.895], [9.126, 9.554, 18.846], [1.51, 4.239, 22.119], [4.168, 9.489, 21.019], [5.607, 9.485, 22.547], [2.756, 0.746, 20.537], [0.513, 1.369, 14.421], [1.175, 0.534, 16.964], [9.734, 9.316, 14.868], [7.162, 8.141, 14.617], [4.645, 5.974, 11.143], [8.938, 1.126, 13.875], [5.225, 2.668, 17.219], [1.783, 2.037, 15.611], [7.056, 10.433, 14.222], [8.592, 0.552, 16.771], [0.023, 6.79, 15.1], [3.363, 9.422, 18.75], [3.476, 1.443, 16.494], [8.896, 4.916, 16.579]]}, "run_times": ["melt and quench of 2 cells with the learned potential PET-MAD, 64 runs (158 atoms): 1,996 to 6,061 s each on 4 vCPUs (AMD EPYC, Intel Xeon).", "r²SCAN relaxation, 128 runs (158 atoms): 222 to 3,724 s each on 16 vCPUs (AMD EPYC, Intel Xeon).", "HSE06 single point, 4 runs (158 atoms): 370 to 707 s each on 16 vCPUs (AMD EPYC, Intel Xeon)."]}